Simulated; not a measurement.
{"formula": "KAgCd2Br6", "space_group": "C2/c", "property": "electric field gradients and quadrupole couplings", "method": {"name": "r²SCAN+rVV10", "program": "dft", "known_error": "In our tests on 74 crystals, 83 quadrupole couplings of various elements lay typically 10% from the measured ones, and within 25% four times in five, though small ones can be far off."}, "notes": ["The gradients are for atoms at rest. Vzz is the tensor's principal value of largest size. A coupling is the size of eQVzz/h, for the isotope's tabulated quadrupole moment Q (Stone, IAEA, INDC(NDS)-0833, 2021). A site's number counts its element's sites in the structure's order.", "The remaining notes are on the crystal's structure and ground state.", "r²SCAN+rVV10 puts Cu's and Ag's filled d levels too high, so such a compound's gap is typically 1 to 2 eV too narrow, and can close."], "caution": "Some of these results are doubtful; see the notes after them.", "structure": {"cell": {"a": 14.432, "b": 12.356, "c": 7.815, "beta": 109.88}, "sites": [["K", "4e", 0, 0.1434, 0.25], ["Ag", "4e", 0, 0.7832, 0.25], ["Cd", "8f", 0.1883, 0.4338, 0.2253], ["Br", "8f", 0.1213, 0.0599, 0.6511], ["Br", "8f", 0.1164, 0.4066, 0.4952], ["Br", "8f", 0.1389, 0.2494, 0.0591]], "relaxed_in": "r²SCAN+rVV10", "starting_structure": "a calculated one from the Alexandria database"}, "values": {"sites": {"K": {"Vzz_1e21_V_per_m2": -1.29, "asymmetry": 0.32, "isotope": "39K", "quadrupole_coupling_size_MHz": 1.88, "highest_NQR_line_MHz": 0.957}, "Ag": {"Vzz_1e21_V_per_m2": -9.53, "asymmetry": 0.2}, "Cd": {"Vzz_1e21_V_per_m2": 2.95, "asymmetry": 0.9}, "Br1": {"Vzz_1e21_V_per_m2": 25.1, "asymmetry": 0.17, "Vzz_axis": "towards a neighbouring Cd", "isotope": "79Br", "quadrupole_coupling_size_MHz": 188, "highest_NQR_line_MHz": 94.3}, "Br2": {"Vzz_1e21_V_per_m2": -24.3, "asymmetry": 0.56, "Vzz_axis": "at 90° to its shortest bond (to Cd)", "isotope": "79Br", "quadrupole_coupling_size_MHz": 181, "highest_NQR_line_MHz": 95.1}, "Br3": {"Vzz_1e21_V_per_m2": 24.2, "asymmetry": 0.68, "Vzz_axis": "at 33° to its shortest bond (to Ag)", "isotope": "79Br", "quadrupole_coupling_size_MHz": 181, "highest_NQR_line_MHz": 97.2}}}, "ground_state": {"method": "r²SCAN+rVV10", "program": "dft", "energy_above_hull_meV_per_atom": 93, "magnetic_order": "none"}, "notes_on_the_results": {"notes": ["By Löwdin's projections, Br1's p orbital along the axis of Vzz holds 1.78 electrons, and the two across it 1.94 each on average; Br2's p orbital along the axis of Vzz holds 1.98 electrons, and the two across it 1.82 each on average; Br3's p orbital along the axis of Vzz holds 1.76 electrons, and the two across it 1.93 each on average. These counts move charge from anions to cations, so they compare only between sites with like neighbours, and to about 0.03 electron. In our tests an imbalance of under 0.2 electron followed the gradient poorly.", "Where the asymmetry is near 1, Vzz's sign and axis say little."]}, "run_times": {"this_property": ["r²SCAN+rVV10 single point with electric field gradients (20 atoms, 60 k-points): 17 s on 16 vCPUs (Intel Xeon).", "r²SCAN+rVV10 single point (20 atoms, 60 k-points): 29 s on 16 vCPUs (Intel Xeon).", "Together these used 12 vCPU-minutes."]}}